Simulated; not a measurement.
{"formula": "Y2Ni5P3", "space_group": "Cmc2_1", "property": "orbital make-up of the electronic states", "method": {"name": "r²SCAN, with Löwdin's projections of the states", "program": "our DFT code", "known_error": "In our tests on 61 crystals, our DFT code and VASP agreed within 0.05 eV on a centre and 1 point on a share nine times in ten, but another choice of orbitals often changes a share by 10 to 60% of itself, and typically moves a centre by 0.1 eV, or by 0.3 for an early metal's d and 0.7 for a metal's p."}, "notes": ["Our DFT code projects the states on free atoms' orbitals, made orthogonal by Löwdin's method, and our own script averages over energy, so counts and shares are approximate.", "A shell's centre is the mean energy of the middle 80% of its filled states, over all its element's atoms, and its marks are the means around their 10% and 90% points. Its count includes its share of the bonds, so a formally empty shell has one too.", "Energies are from the Fermi level, and states are counted down to −12 eV, or −17 for Y 4d and P 3p. A shell may have gaps between its marks, so its centre is a mean and needn't be a level. Weight in a distant band can pull a mark far out, and the centre too.", "Densities of states are of both spins, and are converged to about 5%, except beside narrow peaks and in dips. Those at the Fermi level are averaged over about 0.1 eV, so beside a steep edge they take in its tail.", "The rest of the states lies in shells that aren't named, such as most elements' outer s, or in no orbital, as between the atoms. Most metals' empty p shells aren't projected on, so their neighbours' counts and shares take in part of that weight.", "The d shell of Y is wide enough to take in part of the neighbours' states, so its weight in the filled states and at the Fermi level can be too high."], "values": {"filled_shells": {"Y 4d": {"electrons_per_atom": 2.2, "centre_eV": -2.95, "lower_mark_eV": null, "upper_mark_eV": -0.5}, "Ni 3d": {"electrons_per_atom": 8.9, "centre_eV": -2.27, "lower_mark_eV": -4.3, "upper_mark_eV": -1.0}, "P 3p": {"electrons_per_atom": 3.9, "centre_eV": -4.9, "lower_mark_eV": -6.9, "upper_mark_eV": -1.4}}, "states_at_the_fermi_level_per_eV_per_atom": 0.48, "mean_states_per_eV_per_atom_in_ranges_from_the_fermi_level": {"−1.5 to 0 eV": 0.9, "−0.3 to 0 eV": 0.6, "0 to 0.3 eV": 0.47, "0 to 1.5 eV": 0.42}, "shares_at_the_fermi_level_percent": {"Ni 3d": 53, "Y 4d": 22, "P 3p": 16, "the rest": 9}, "states_at_the_fermi_level_per_eV_per_atom_of_its_element": {"Y 4d": 0.53, "Ni 3d": 0.52, "P 3p": 0.26}}, "structure": {"cell": {"a": 3.748, "b": 23.11, "c": 6.662}, "sites": [["Y", "4a", 0, 0.0503, 0], ["Y", "4a", 0, 0.3412, 0.1654], ["Ni", "4a", 0, 0.0674, 0.5847], ["Ni", "4a", 0, 0.2137, 0.9808], ["Ni", "4a", 0, 0.2191, 0.3585], ["Ni", "4a", 0, 0.3467, 0.6695], ["Ni", "4a", 0, 0.4434, 0.8434], ["P", "4a", 0, 0.1231, 0.3316], ["P", "4a", 0, 0.2528, 0.6714], ["P", "4a", 0, 0.4698, 0.1857]], "relaxed_in": "r²SCAN", "starting_structure": "a calculated one from the Alexandria database"}, "ground_state": {"method": "r²SCAN", "program": "our DFT code", "energy_above_hull_meV_per_atom": 77, "magnetic_order": "none"}, "notes_on_the_results": {"notes": ["Part of Y 4d lies far down, among the s bands, which pull its lower mark down to −8.8 eV, so that isn't given as a value.", "Within 1.5 eV of the Fermi level the density of states, per eV and atom and averaged over about 0.1 eV, is highest (2.05) at the lower end of that range. Within 1.5 eV of the Fermi level it is lowest (0.31) at +0.95 eV."]}, "run_times": {"this_property": ["Our DFT code, r²SCAN single point with density of states (20 atoms, 600 k-points, 3,240-point k-mesh for the density of states): 9.6 min on 16 vCPUs (Intel Xeon)."]}}